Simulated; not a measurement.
{"formula": "CaBi2SnO6", "space_group": "R3", "property": "Pockels effect", "method": {"name": "r²SCAN perturbation theory for χ⁽²⁾, the Raman tensors, the Born charges and the vibrations at Γ, in a clamped cell at 0 K and at low optical frequency", "program": "The DFT code, with our own scripts for combining those by Veithen, Gonze and Ghosez's formula", "known_error": "In our tests on ten bulk crystals with gaps over 1.5 eV in r²SCAN, a main entry was typically 16% from the measured one and 0.6 to 1.3 times it, but three or four times off against films of AlN and GaN, and other entries were rougher."}, "notes": ["r is in Voigt's notation, with x along a and z along c. Symmetry gives the entries that aren't listed, and all change sign in the inverted crystal.", "Each largest value is over all polarisations of the light and directions of the field. The field's sense, which isn't given, is the one that makes r positive, and its parts' signs follow that.", "A field E changes the refractive index n by −n³rE/2.", "Where a cation has a lone pair, as Pb, Bi and Sn can, r²SCAN can greatly overstate the polar distortion, as it did in PbTiO₃ and Sn₂P₂S₆.", "The tests that give the known error had no compound of Bi.", "The values leave out spin–orbit coupling.", "The remaining notes are on the crystal's structure and ground state.", "With spin–orbit coupling a gap in r²SCAN is usually too narrow, so it needn't be nearer the real one than the gap without."], "values": {"largest_r_pm_per_V": 21.4, "largest_n3r_pm_per_V": 242, "largest_n3r_over_the_permittivity_along_the_field_pm_per_V": 7.82, "of_the_largest_r": {"light_polarised": "at θ = 54° from z and φ = −16° from x", "field": "at θ = 57° from z and φ = −33° from x", "electrons_part_pm_per_V": 1.68, "ions_part_pm_per_V": 19.7, "clamped_permittivity_along_the_field": 35.3, "vibrations_that_give_most": [{"frequency_cm-1": 73, "part_pm_per_V": 8.77, "kinetic_energy": "81% on Bi"}, {"frequency_cm-1": 145, "part_pm_per_V": 4.15, "kinetic_energy": "42% on O, 31% on Bi and 19% on Sn"}, {"frequency_cm-1": 133, "part_pm_per_V": 3.31, "kinetic_energy": "48% on Bi, 23% on Sn and 23% on O"}]}, "of_the_largest_n3r_over_the_permittivity": {"light_polarised": "at θ = 58° from z and φ = −16° from x", "field": "at θ = 29° from z and φ = −33° from x", "refractive_index": 2.247, "r_pm_per_V": 18.9, "electrons_part_pm_per_V": 1.52, "ions_part_pm_per_V": 17.4, "clamped_permittivity_along_the_field": 27.4, "vibrations_that_give_most": [{"frequency_cm-1": 145, "part_pm_per_V": 6.75, "kinetic_energy": "42% on O, 31% on Bi and 19% on Sn"}, {"frequency_cm-1": 73, "part_pm_per_V": 5.09, "kinetic_energy": "81% on Bi"}]}, "r_pm_per_V": {"r51": -12.6, "r13": -11.8, "r33": -11.0, "r22": -7.65, "r41": -3.78, "r11": -3.59}, "electrons_parts_pm_per_V": {"r51": -1.12, "r13": -1.06, "r33": -0.75, "r22": -0.49, "r41": 0.0, "r11": -0.25}, "ions_parts_pm_per_V": {"r51": -11.5, "r13": -10.8, "r33": -10.3, "r22": -7.16, "r41": -3.78, "r11": -3.34}, "refractive_indices_for_light_polarised": {"across c": 2.264, "along c": 2.204}}, "structure": {"cell": {"a": 5.89, "c": 14.804}, "sites": [["Ca", "3a", 0, 0, 0], ["Bi", "3a", 0, 0, 0.2175], ["Bi", "3a", 0, 0, 0.717], ["Sn", "3a", 0, 0, 0.5082], ["O", "9b", 0.0111, 0.4187, 0.7793], ["O", "9b", 0.033, 0.7551, 0.6069]], "relaxed_in": "r²SCAN", "starting_structure": "a calculated one from the Alexandria database"}, "ground_state": {"method": "r²SCAN", "program": "dft", "energy_above_hull_meV_per_atom": 39, "magnetic_order": "none"}, "notes_on_the_results": {"notes": ["The electrons' response keeps r²SCAN's own gap, which is about 3.8 eV on its k-mesh, though a mesh can miss the band edges. The cell is clamped, as above its acoustic resonances, so the part that a piezoelectric strain adds is left out.", "The product n³r is largest for about the same light and field as r.", "The remaining notes are on the crystal's structure and ground state.", "Without spin–orbit coupling, a wide gap in r²SCAN of an oxide of Bi is typically within about 10% of the measured edge of absorption."]}, "run_times": {"this_property": ["r²SCAN DFPT Raman tensors and χ⁽²⁾ with their ground state (10 atoms, 3×3×3 k-mesh, 4×4×4 k-mesh for the density and further k-points of its own for the field's response): 38 s on 16 vCPUs (Intel Xeon).", "r²SCAN DFPT Γ-point phonons, permittivity and Born charges with their ground state (10 atoms, 4×4×4 k-mesh, further k-points of its own for the field's response): 18 s on 16 vCPUs (Intel Xeon).", "Together these used 15 vCPU-minutes."]}}